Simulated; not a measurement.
{"title": "Electromigration: the electrons' wind on Co as it jumps into a vacancy of CoSi2", "method": "Plane-wave PAW DFT, at 570 eV with a Fermi–Dirac smearing of 0.1 eV and no spin–orbit coupling, in a cell of 81 sites at the cold lattice. r²SCAN relaxed this named jump's ends, from shaken starts, and its path, by a nudged elastic band of five images that also tried three routes to the side, and searched its start and top for lower electronic states. Other routes through the crystal weren't searched here. On a spline through that band, and with no further relaxation, 17 images gave self-consistent Hamiltonians on 5×5×5 k-points, which the program projected on s, p and d orbitals on 2×2×2. The highest energy is that of a parabola through the top three. The wind is from our own script, and not from that program. It sets each Hamiltonian into the infinite crystal, solves for the scattered waves at the Fermi level (broadened by 0.06 eV) to all orders, fills them as a current would with one relaxation time for all, and sums their work on the atom and its yielding neighbours. Between images it interpolates the Hamiltonians by a cubic, and takes more points of that wherever the force peaks. PBEsol, RPBE and LAK take the same path, scaled to each one's own volume of the crystal, and start from the same spin state. This is a jump in the bulk, whereas atoms in a thin line mostly move along its boundaries and faces. LAK's energies aren't given.", "our tests": "From cells of 64 sites to ones of 108 or 125, r²SCAN's K changed by 1 to 11% for the own atoms of Al, Cu and Mo, by 9 µΩ·cm (over half of a value near zero) for Rh's, and by 40% for Ni in NiAl. From about 100 sites to twice as many, it changed by 7% for that jump and by 4% for one of Al in CuAl2. Twice as many images changed it by 2% or less for Mn in Cu and Nb in Al3Nb, by 3 and 12 µΩ·cm (17% and nearly all, of values near zero) for Ir in IrAl and Rh in RhSi, and by 6 to 48% for Co in Cu, Rh, Ir, W and Co2Si, whose electronic state seems to switch on the way. A band of 11 images changed it by at most 5% in five crooked jumps, and twice the broadening raised Mo's by 11%. On unrelaxed jumps in PBEsol, a rough second route through the program's own linear response gave the force at the top within about 15% in Cu and Al and 35% in Mo. The single relaxation time is untested, and matters most where electrons and holes nearly cancel.", "lab check": "This method missed its lab check. Against 14 firmly measured effective charges times resistivities, nearly all in noble or simple metals, the main method had the wrong sign in 1 (sodium, whose cold cell distorted), and erred by a factor of 1.7 on average, with a wrong sign counted as tenfold. Against 14 less certain ones it had the wrong sign in 4, and the factor was 3.3. In transition metals its sign was wrong in 3 of 4. Most measurements include the direct force, and laboratories differ severalfold. We found none for Ru, Mo, Rh, Ir, W or a compound.", "host": {"formula": "CoSi2", "structure": "fluorite", "space group": "Fm-3m (225)", "a, b and c in r²SCAN, Å": [5.316, 5.316, 5.316]}, "jump": {"sites": "from the Co site to another", "length, Å": 3.76, "in units of a, b and c": [0.0, 0.5, 0.5], "its path, in r²SCAN": "With its copies this jump leads through the whole crystal. The path bends 1.7 Å off the straight line. It passes through a well 1.2 eV deep, and so is really more than one hop."}, "result": {"about": "K is the current's work over the whole jump, divided by the jump's length, the charge e and the current density. It's negative where the atom is pushed along the electrons' flow, towards the anode, and K over the metal's resistivity is the wind's part of this jump's effective charge Z*. The field's direct force isn't in it. An element's measured Z* combines all the jumps that carry it through the crystal, and a solute's also has the flow of vacancies around it.", "the wind's coefficient K, in µΩ·cm, for a current along the jump": {"r²SCAN": -524, "PBEsol": -529, "RPBE": -535, "LAK": -514}, "K with the Fermi level 0.05 eV lower and higher, in r²SCAN": [-516, -531], "direction": "As calculated, with the current along the jump, the wind pushes it along the electrons' flow in each method, and their range is 4% of their mean. K's real sign may be the opposite, since this method often had the wrong sign against the few, uncertain measurements in transition metals.", "the size of its mean force at 10 MA/cm², in r²SCAN, eV/µm": 0.52, "the highest energy over the start, with no current, eV": {"r²SCAN": 2.78, "PBEsol": 2.71, "RPBE": 2.44}, "rates": {"about": "The common logarithm of (kT/h) exp(−E/kT), per second, for this jump once the vacancy is there, with the highest energy as E. The prefactor is assumed, so it may be a power of ten or two off. In our tests, larger cells changed such barriers by up to 7%, or by up to about 2.5 powers of ten at 105 °C.", "105 °C": {"r²SCAN": -24.2, "PBEsol": -23.2, "RPBE": -19.6}, "400 °C": {"r²SCAN": -7.7, "PBEsol": -7.1, "RPBE": -5.1}}}, "along the path, in r²SCAN": {"the atom's progress along the jump at each image, Å": [0.04, 0.2, 0.37, 0.58, 0.82, 1.09, 1.37, 1.64, 1.91, 2.17, 2.44, 2.7, 2.96, 3.21, 3.42, 3.58, 3.72], "energy at each image, eV": [0.0, 0.46, 1.3, 2.16, 2.72, 2.68, 2.16, 1.75, 1.55, 1.72, 2.24, 2.71, 2.69, 2.02, 1.11, 0.37, 0.0], "K in each stretch between images, µΩ·cm": [-8, -376, -706, -1015, -811, -111, -500, -662, -574, -392, -18, -871, -1049, -672, -345, -41], "its nearest atoms in r²SCAN, Å": {"at the start": ["2 Si at 2.28", "4 Si at 2.31", "1 Si at 2.32", "1 Si at 2.33"], "at the top": ["2 Si at 2.13", "2 Si at 2.17"]}, "the whole defect's resistivity, µΩ·cm per at.%": {"by our script, with Ziman's formula, along the jump": {"at the start": 11.8, "at the middle image": 27.2}, "at the start, as a mean over directions": {"by that formula": 11.6, "by the program's own solver, in r²SCAN": 11.3}}}, "series": ["The electrons' wind on the host atoms in conductors for wiring"], "structures, in r²SCAN": {"crystal": {"primitive vectors, Å": [[0.0, 2.658, 2.658], [2.658, 0.0, 2.658], [2.658, 2.658, 0.0]], "atoms, Å": ["Co 0 0 0", "Si 1.329 1.329 1.329", "Si 3.987 3.987 3.987"], "supercell, in primitive vectors": [[3, 0, 0], [0, 3, 0], [0, 0, 3]]}, "the jump's two sites, Å": [[0.0, 0.0, 0.0], [0.0, 2.658, 2.658]], "the atom and its nearest at the start, from its first site": ["Co 0 0.027 0.027", "Si 1.321 1.34 1.339", "Si -1.321 1.339 1.341", "Si 1.336 1.323 -1.339", "Si -1.335 -1.34 1.322", "Si 1.335 -1.342 1.324", "Si -1.336 1.324 -1.341", "Si -1.317 -1.328 -1.327", "Si 1.317 -1.328 -1.329", "Co 2.632 0.025 2.658", "Co 2.634 2.659 0.026", "Co -2.633 0.025 2.659", "Co -2.634 2.659 0.026", "Co 0 2.66 -2.654", "Co 0 -2.656 2.659", "Co -2.659 -2.655 0", "Co -2.66 -0.001 -2.655", "Co 2.659 0 -2.655", "Co 2.659 -2.655 -0.001", "Co 0 -2.683 -2.683"], "the atom and its nearest at the top, from its first site": ["Co -0.002 1.243 2.761", "Si 1.559 1.313 4.214", "Si -1.56 1.315 4.216", "Si 1.374 1.246 1.079", "Si -1.377 1.244 1.078", "Co -0.001 0.038 5.246", "Co -2.52 0.024 2.615", "Co 2.519 0.022 2.615", "Si -1.313 -1.378 3.985", "Si 1.311 -1.377 3.987", "Si -1.325 -1.387 1.288", "Si 1.324 -1.39 1.289", "Si -1.348 3.983 4.029", "Si 1.348 3.985 4.028", "Si 1.349 4.008 1.311", "Si -1.351 4.01 1.309", "Co 0 -2.671 2.611", "Co -2.71 2.709 5.352", "Co 2.71 2.706 5.35", "Co 2.61 2.678 -0.009", "Co -2.611 2.678 -0.01"]}, "run_times": ["r²SCAN relaxation of the perfect crystal (3 atoms): 4 s on 8 vCPUs (AMD EPYC).", "r²SCAN relaxations and nudged elastic band in the DFT code (80 atoms): 1,635 s on 16 vCPUs (AMD EPYC).", "r²SCAN single points along a jump, with their models in local orbitals, in the DFT code (80 atoms): 4,481 s on 16 vCPUs (Intel Xeon 6975P-C).", "PBEsol stresses of the perfect crystal, for its volume, in the DFT code (3 atoms): 7 s on 8 vCPUs (AMD EPYC).", "PBEsol single points along a jump, with their models in local orbitals, in the DFT code (80 atoms): 3,857 s on 16 vCPUs (Intel Xeon 6975P-C).", "RPBE stresses of the perfect crystal, for its volume, in the DFT code (3 atoms): 8 s on 8 vCPUs (AMD EPYC).", "RPBE single points along a jump, with their models in local orbitals, in the DFT code (80 atoms): 3,773 s on 16 vCPUs (Intel Xeon 6975P-C).", "LAK stresses of the perfect crystal, for its volume, in the DFT code (3 atoms): 12 s on 8 vCPUs (AMD EPYC).", "LAK single points along a jump, with their models in local orbitals, in the DFT code (80 atoms): 4,945 s on 16 vCPUs (Intel Xeon 6975P-C).", "r²SCAN residual resistivity in the DFT code (80 atoms): 91 s on 16 vCPUs (AMD EPYC)."]}